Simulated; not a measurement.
{"formula": "Ti2TaZn", "space_group": "P4/mmm", "property": "orbital make-up of the electronic states", "method": {"name": "r²SCAN, with Löwdin's projections of the states", "program": "our DFT code", "known_error": "In our tests on 61 crystals, our DFT code and VASP agreed within 0.05 eV on a centre and 1 point on a share nine times in ten, but another choice of orbitals often changes a share by 10 to 60% of itself, and typically moves a centre by 0.1 eV, or by 0.3 for an early metal's d and 0.7 for a metal's p."}, "notes": ["Our DFT code projects the states on free atoms' orbitals, made orthogonal by Löwdin's method, and our own script averages over energy, so counts and shares are approximate.", "A shell's centre is the mean energy of the middle 80% of its filled states, over all its element's atoms, and its marks are the means around their 10% and 90% points. Its count includes its share of the bonds, so a formally empty shell has one too.", "In our tests against measurement (in arXiv:1505.05245 and arXiv:2007.11150), r²SCAN put the d states of Zn and Cd 1.6 to 3.2 eV too high.", "Energies are from the Fermi level, and states are counted down to −17 eV. A shell may have gaps between its marks, so its centre is a mean and needn't be a level. Weight in a distant band can pull a mark far out, and the centre too.", "Densities of states are of both spins, and are converged to about 5%, except beside narrow peaks and in dips. Those at the Fermi level are averaged over about 0.1 eV, so beside a steep edge they take in its tail.", "The rest of the states lies in shells that aren't named, such as most elements' outer s, or in no orbital, as between the atoms. Most metals' empty p shells aren't projected on, so their neighbours' counts and shares take in part of that weight.", "These states are calculated without spin–orbit coupling, which would split Ta 5d.", "The remaining notes are on the crystal's structure and ground state.", "r²SCAN can give a metal moments that are too large, or that the real one lacks, and can choose the wrong order."], "structure": {"cell": {"a": 3.29, "c": 6.203}, "sites": [["Ti", "2g", 0, 0, 0.2535], ["Ta", "1c", 0.5, 0.5, 0], ["Zn", "1d", 0.5, 0.5, 0.5]], "relaxed_in": "r²SCAN", "starting_structure": "a calculated one from the Alexandria database"}, "values": {"filled_shells": {"Ti 3d": {"electrons_per_atom": 3.0, "centre_eV": -1.21, "lower_mark_eV": -3.3, "upper_mark_eV": -0.2}, "Ta 5d": {"electrons_per_atom": 4.2, "centre_eV": -1.43, "lower_mark_eV": -3.1, "upper_mark_eV": -0.4}, "Zn 3d": {"electrons_per_atom": 9.9, "centre_eV": -7.13, "lower_mark_eV": -7.3, "upper_mark_eV": -7.0}}, "states_at_the_fermi_level_per_eV_per_atom": 0.71, "mean_states_per_eV_per_atom_in_ranges_from_the_fermi_level": {"−1.5 to 0 eV": 1.21, "−0.3 to 0 eV": 1.0, "0 to 0.3 eV": 0.61, "0 to 1.5 eV": 0.65}, "shares_at_the_fermi_level_percent": {"Ti 3d": 61, "Ta 5d": 20, "Zn 3d": 1, "the rest": 19}, "states_at_the_fermi_level_per_eV_per_atom_of_its_element": {"Ti 3d": 0.87, "Ta 5d": 0.57, "Zn 3d": 0.016}}, "ground_state": {"method": "r²SCAN", "program": "our DFT code", "energy_above_hull_meV_per_atom": 41, "magnetic_order": "antiferromagnetic"}, "notes_on_the_results": {"notes": ["Within 1.5 eV of the Fermi level the density of states, per eV and atom and averaged over about 0.1 eV, is highest (1.87) at −0.45 eV. It stays above half of that from −1.28 to −0.08 eV. Within 1.5 eV of the Fermi level it is lowest (0.51) at +1.25 eV."]}, "run_times": {"this_property": ["Our DFT code, r²SCAN single point with density of states (8 atoms, 8×8×8 k-mesh, 15×15×15 k-mesh for the density of states, spin-polarised): 14 s on 16 vCPUs (AMD EPYC)."]}}